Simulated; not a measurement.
{"film": "amorphous In–Ga–Zn oxide (In:Ga:Zn = 4:2:3)", "defect": "a proton", "series": "Protons in whole cells of amorphous In–Ga–Zn oxides, from film to film", "method": "Plane-wave PAW DFT in our DFT code, at the one k-point (¼, ¼, ¼) and at the film's own fixed lattice. r²SCAN found the structures, with the middle of a smooth cutoff at 330 eV in the searches and then at 540 eV. HSE06, DD-PBE0 and HISS are single points at those structures, at 510 eV. DD-PBE0 has 1/ε∞ = 0.267 of exact exchange, by the film's calculated ε∞, and HISS is a double range-separated hybrid. An even number of electrons was relaxed without spin, and then tested for a lower magnetic state in r²SCAN, but not in the hybrids. \"HSE06, relaxed\" has each structure converged again in HSE06. The search alone was at the k-point (½, ½, ½). A site is named by the metals about its O in the perfect film. The proton was relaxed from three starts on every O, and from more on the lower ones, with no anneal of the film. The hydride was relaxed in holes throughout the cell, and again about the lowest. A minimum or a hop wasn't kept if its atoms that move over 0.5 Å are 20 or more, and form a chain across the cell, and so join their own images. A glass can relax for good when it's disturbed. So at low or limiting minima the defect was undone and the film relaxed, and any gain of over 0.05 eV was added back there, and at each minimum that is nearer to that film than to the first. That test can miss a gain, so a low site may still owe some of its depth to one. It can also find a gain that a form hadn't taken, which puts that form too high. At −1, H was also searched throughout the cell as a hydroxyl beside two electrons that metals trap, mostly by drawing two metals together as the O between them made way. That search was at (¼, ¼, ¼), and passed over any form whose undoing left the glass itself lower. Each such form has its own correction for images. It had no hops, so how fast it arises is unknown. Hops between those minima were then tried in rounds, the likeliest to carry the flow first, by nudged elastic bands or from guessed saddles, and each saddle was converged and relaxed down both sides. It gets the lesser of their gains, and lies no lower than either. A converged elastic band also joins its own ends, at its top, and a low one that failed to was run longer, with twice the images. A band can step over a narrow saddle or a gain, or pass through a minimum or a hop that spans the cell, and so may join its ends too low. The search paired only minima whose O lie within 3.5 Å in the perfect film, and tried at most two hops between two O. But the film can shift two O together, so a last stage also allowed pairs whose O lie further apart, and any hop that was guessed to be low. It tried those that were likely to lower the way across, in up to six rounds. The long-range barrier is the top of the lowest way that was found from a site to its own periodic image, over the cell's lowest site, without the zero-point energy. The diffusivity D is that of one defect in equilibrium on the whole periodic network, as the mean of three axes. The search aims at the lowest way in any direction, so D is often that of one channel, which repeats from cell to cell. Rates are from harmonic transition-state theory with quantum modes and no thermal expansion, times Skodje and Truhlar's tunnelling factor for a parabolic barrier. A prefactor is one saddle's rate divided by exp(−barrier/kT), so it includes the zero-point energy, which the barrier leaves out. Every method's rate has r²SCAN's prefactor, in which any other mode within 15 cm⁻¹ of zero counts as 15. The modes are the whole cell's, at the search's settings. A site's share of the time includes its vibrations' free energy, and a rate from the lowest site counts only for that site's share. Only the sites and saddles that matter most were converged at 540 eV, and have their own hybrids and modes. The rest keep the search's energies, moved as those moved on average, though a hybrid can reorder them by a few tenths of an eV. A linear fit of ours, of the hybrids' energies to interatomic distances, then picked any further minima of charge +1 that a hybrid might put under the lowest, and up to three of those were converged too. One was passed over if it lay in another relaxed film, or if its own or a neighbour's undoing showed a gain in r²SCAN, or by that fit one of over half its depth in a hybrid. No value is the fit's. It also picked saddles to converge, where their assumed heights made a hybrid's way across seem too low or too high. A step's free energy is never taken as lower than that of either end. Where unconverged minima more than halved D in that way, the weightiest were converged too. A missed hop would make D too low, and a missed deeper site too high. A real film also has rarer and deeper sites than one cell, and other defects that trap, so fewer defects should move more slowly there. A formation energy has the Fermi level at the same method's conduction edge, with the atoms at rest, counts O from ½O₂ and H from ½H₂, and has Kumagai and Oba's correction for a charge's images, as the mean over the cell's converged structures at that charge. The level is the Fermi level at which the lowest forms that were found at the two charges tie, wherever they lie in the cell. It's counted from that edge, so one in the gap is negative. D at the edge is for the Fermi level at the conduction edge, if the proton freely becomes the cell's lowest hydride or, where that was searched, its lowest hydroxyl beside two trapped electrons, which are assumed not to move. It counts H's own three modes in each. A hydride can in fact hop, which may raise it by several decades where the (+1/−1) level is in the gap, while a lower form at −1 would lower it. In, Ga and Zn count as bonded to O within 2.65, 2.35 and 2.5 Å, and to H within 2.45, 2.2 and 2.25. A bond to O is broken or made if it passes that by 0.15 Å on both sides.", "film's_making": "The film is modelled by 6 cubic, periodic and stoichiometric cells of 168 atoms, with no surface and no hydrogen of their own. A learned potential cooled each from a melt, at 10 K/ps from 1,900 to 700 K, at no pressure. 2 more of this film's cells were dropped for beginning to crystallise. r²SCAN relaxed the cells to zero pressure, though a cube keeps a shear stress of about 1 GPa, and aged them: it put a vacancy (neutral, and +2) or a proton at each O, or a hydride beside each metal atom, relaxed, undid that and relaxed again, and kept any form that was over 0.04 eV lower with no O–O or metal–metal bond. A wider search can still find lower ones. A sputtered or ALD film isn't made so, and its structure may differ.", "known_errors": "In six cells of different compositions, r²SCAN's search went on with more starts at every O and about 70% more hops, but within its limits on which minima it pairs. That moved the barrier by at most 0.04 eV (3%), and D at 300 °C by at most 0.4 of a decade. An anneal by a learned potential, of 32 ps at up to 900 K, then led to a deeper site in two, by 0.12 and 0.18 eV (9 and 15% of the barrier, and about a decade in D), or in all six, by up to 0.5, if changes that span the cell count. In 14 cells the lowest site and the two weightiest saddles were converged again in a cell eight times as large, in r²SCAN at the lower cutoff and with no new search. The heights of 27 saddles moved by 0.12 eV (root mean square; 9% of the mean barrier), and by up to 0.3, while 1 didn't converge. None of those cells was of lowered density. Some of a site's depth in a hybrid may be a gain of the film's that r²SCAN lacks. The remaining tests were of single hops in such films. At the full cutoff and with opposite finite differences, 12 hops' r²SCAN prefactors moved by 0.08 of a decade (root mean square; 20%), but the harmonic approximation itself wasn't tested. At the same structures, 31 r²SCAN barriers differed in VASP by 0.05 eV (root mean square; 6%). Against the RPA at the same structures, 36 barriers of defects with H were on average 12% lower in r²SCAN, and 7 to 8% in HSE06 and DD-PBE0, while HISS's scattered by 12%. For 24 of bare vacancies, the root mean square difference was 5% in HSE06 and DD-PBE0, 10% in r²SCAN and 14% in HISS.", "lab_check": "For H⁺ in crystalline In₂O₃, HSE06's diffusivity at 450 °C was 6 times the measured one, within our bar of 30 times, but its activation energy was 44% (0.21 eV) too high, which misses our bar of 25%. In amorphous InGaZnO₄, HSE06's diffusivity (a geometric mean of eight cells) was off from four measured ones by a factor of 12 (from the logarithms' root mean square), within the bar of 30, being about 12 times too low at 100 °C and 19 times too high at 400. Its activation energy was 54% (0.44 eV) over the slope through those four, which misses the bar of 25%, and the other methods' were 46 to 68% over. The search was widened after the first comparison, in which HSE06 had a factor of 14 and 61%. The four are from one study, by way of a later paper's figure, of films rich in H whose ratio we took to be 1:1:1, and don't lie on one line: deuterium's slope up to 200 °C is 0.89 eV, and H's from 300 °C is 1.29. In crystalline ZnO, where we set no bar as measured slopes disagree, HSE06's diffusivity at 300 °C was about 85 times two measured ones, which traps may lower. Models of films' anneals and transistors' drift that were built on like calculations have missed their tests against measurements.", "cell": {"name": "cell 1", "atoms": "In32 Ga16 Zn24 O96", "side_Å": 12.83, "film's_density_g/cm³": 6.04, "defects_per_cm³": "5e+20"}, "search": "432 relaxations and 386 tried hops (26 of them in the last stage) gave 322 minima and 299 saddles that were kept. Of those, 4 sites and 14 tops were converged at 540 eV and kept, which in r²SCAN at 300 °C have 98% of the defect's time and 71% of the resistance. The main ones are given.", "lowest_sites": [{"site": "O 127 (InZn2)", "hydrogen": [{"nearest_O_Å": 1.007, "next_O_Å": 1.55, "between_those_O_Å": 2.55, "nearest_O's_metals": "Zn at 1.95 Å (4 O), In at 2.10 Å (5 O)", "Bader_charge_e": 0.62}], "film's_change": {"furthest_move": "Zn by 0.89 Å", "move_over_0.5_Å": "1 Zn", "bonds_broken": "1 Zn–O", "bonds_made": "1 Zn–O"}, "over_the_lowest_eV": {"r²SCAN": 0.0, "HSE06": 0.0, "DD-PBE0": 0.0, "HISS": 0.0, "HSE06, relaxed": 0.0}, "share_of_the_defect's_time_in_r²SCAN": {"100 °C": "41%", "400 °C": "31%"}}, {"site": "O 126 (InGaZn)", "hydrogen": [{"nearest_O_Å": 1.026, "next_O_Å": 1.48, "between_those_O_Å": 2.5, "nearest_O's_metals": "Ga at 1.91 Å (4 O), Zn at 1.96 Å (4 O), In at 2.48 Å (6 O)", "Bader_charge_e": 0.64}], "film's_change": {"furthest_move": "O by 0.22 Å"}, "over_the_lowest_eV": {"r²SCAN": 0.03, "HSE06": 0.05, "DD-PBE0": 0.05, "HISS": 0.05, "HSE06, relaxed": 0.05}, "share_of_the_defect's_time_in_r²SCAN": {"100 °C": "48%", "400 °C": "46%"}}], "lowest_way_across_in_r²SCAN": {"steps": 16, "sites": "O 101 (In2Zn2), O 84 (In2Ga), O 82 (In2Ga), O 117 (In3Zn), O 138 (In2Zn2), O 114 (In2Zn2), O 152 (In3Zn), O 91 (InGaZn2), O 101 (In2Zn2)"}, "limiting_steps": [{"step": "the proton moves to another O", "top": "a saddle", "sites": ["GaZn3", "InGa2Zn"], "H_moves_Å": 2.01, "film's_change": {"furthest_move": "Zn by 0.94 Å", "move_over_0.5_Å": "1 Zn, 1 O and 1 In", "bonds_broken": "1 Zn–O", "bonds_made": "1 In–O and 1 Zn–O"}, "hydrogen": [{"nearest_O_Å": 1.203, "next_O_Å": 1.29, "between_those_O_Å": 2.48, "nearest_O's_metals": "Ga at 1.98 Å (4 O), Zn at 2.01 Å (4 O), Zn at 2.08 Å (4 O)", "Bader_charge_e": 0.6}], "atoms_within_3.5_Å_of_the_moving_H_xyz": "H 0.00 0.00 0.00; O -1.07 0.24 -0.50; O 1.09 -0.10 0.68; Zn 1.47 1.44 -0.87; Zn -1.04 1.79 0.89; Ga 0.80 -1.99 1.30; O 1.49 -0.01 -2.11; Zn -2.28 -1.23 0.14; O 0.35 2.73 -0.15; O -0.99 -2.36 1.06; Ga -1.46 1.07 -2.25; O 1.13 -2.62 -0.64; Ga 1.42 0.63 2.61; Ga 1.08 -1.74 -2.32; O 0.15 1.94 2.48; O 1.27 -1.22 2.99", "imaginary_wavenumber_cm⁻¹": 1044, "over_the_lowest_site_eV": {"r²SCAN": 1.61, "HSE06": 1.83, "DD-PBE0": 1.86, "HISS": 2.11, "HSE06, relaxed": 1.81}, "prefactor_from_r²SCAN's_lowest_site_THz": {"100 °C": 39000.0, "200 °C": 12000.0, "300 °C": 6300.0, "400 °C": 4200.0}, "share_of_the_network's_resistance_in_r²SCAN": {"100 °C": "32%", "400 °C": "11%"}}, {"step": "the proton moves to another O", "top": "a saddle", "sites": ["In2Ga2", "In3Zn"], "H_moves_Å": 1.7, "film's_change": {"furthest_move": "Ga by 1.06 Å", "move_over_0.5_Å": "1 Ga", "bonds_broken": "1 In–O and 1 Ga–O", "bonds_made": "1 Ga–O"}, "hydrogen": [{"nearest_O_Å": 1.181, "next_O_Å": 1.29, "between_those_O_Å": 2.45, "nearest_O's_metals": "Ga at 1.99 Å (4 O), In at 2.18 Å (6 O), In at 2.30 Å (5 O)", "Bader_charge_e": 0.61}], "atoms_within_3.5_Å_of_the_moving_H_xyz": "H 0.00 0.00 0.00; O -0.31 1.13 0.16; O 0.36 -1.22 0.15; In 1.48 0.81 1.57; Zn -0.65 -1.93 -1.48; In -2.44 0.69 0.05; O 2.50 0.60 -0.23; O -2.21 -0.87 -1.43; Ga -0.49 2.36 -1.40; In 2.35 -1.63 -0.65; In 0.21 -2.16 2.15; O 0.81 1.73 -2.47; O 2.09 -1.14 2.17; O -0.02 0.72 3.17; O -2.15 1.76 -1.87; O 1.10 -2.28 -2.36", "imaginary_wavenumber_cm⁻¹": 857, "over_the_lowest_site_eV": {"r²SCAN": 1.48, "HSE06": 1.57, "DD-PBE0": 1.58, "HISS": 1.68, "HSE06, relaxed": 1.58}, "prefactor_from_r²SCAN's_lowest_site_THz": {"100 °C": 1700.0, "200 °C": 720.0, "300 °C": 440.0, "400 °C": 320.0}, "share_of_the_network's_resistance_in_r²SCAN": {"100 °C": "18%", "400 °C": "23%"}}, {"step": "the proton moves to another O", "top": "a saddle", "sites": ["In2Ga", "In2Zn"], "H_moves_Å": 2.32, "film's_change": {"furthest_move": "O by 0.43 Å", "bonds_made": "1 In–O"}, "hydrogen": [{"nearest_O_Å": 1.194, "next_O_Å": 1.32, "between_those_O_Å": 2.49, "nearest_O's_metals": "Zn at 2.04 Å (4 O), In at 2.09 Å (5 O), In at 2.19 Å (5 O)", "Bader_charge_e": 0.6}], "atoms_within_3.5_Å_of_the_moving_H_xyz": "H 0.00 0.00 0.00; O -0.10 -0.40 -1.12; O 0.35 0.10 1.28; Ga -1.37 -0.54 1.61; In 1.99 -0.37 -0.99; O -2.26 0.34 0.17; Zn -0.41 -2.39 -0.85; O -0.37 2.58 -0.38; O -1.18 -2.29 1.03; O 1.40 -2.56 -0.21; In -1.07 0.83 -2.65; Ga -2.22 2.15 -0.22; O 2.80 1.59 -0.92; In 1.37 1.38 2.84", "imaginary_wavenumber_cm⁻¹": 1141, "over_the_lowest_site_eV": {"r²SCAN": 1.51, "HSE06": 1.52, "DD-PBE0": 1.53, "HISS": 1.57, "HSE06, relaxed": 1.52}, "prefactor_from_r²SCAN's_lowest_site_THz": {"100 °C": 860.0, "200 °C": 320.0, "300 °C": 190.0, "400 °C": 140.0}, "share_of_the_network's_resistance_in_r²SCAN": {"100 °C": "24%", "400 °C": "15%"}}, {"step": "the proton turns on its O", "top": "a saddle", "sites": ["InGaZn2"], "H_moves_Å": 2.47, "film's_change": {"furthest_move": "Zn by 0.57 Å", "move_over_0.5_Å": "1 Zn and 1 O", "bonds_broken": "1 Zn–O"}, "hydrogen": [{"nearest_O_Å": 0.973, "next_O_Å": 2.03, "between_those_O_Å": 2.94, "nearest_O's_metals": "Ga at 1.87 Å (4 O), Zn at 2.06 Å (5 O), Zn at 2.28 Å (4 O)", "Bader_charge_e": 0.58}], "atoms_within_3.5_Å_of_the_moving_H_xyz": "H 0.00 0.00 0.00; O -0.38 -0.90 -0.03; O 1.10 1.55 -0.72; Zn -1.97 0.11 -0.84; O -1.20 1.42 1.07; In 2.32 -0.05 0.08; Ga 0.15 -1.84 -1.55; Ga 0.43 2.29 0.86; O 1.93 -1.42 -1.44; O -1.16 1.08 -2.31; Zn -0.03 -2.23 1.80; O 1.79 -1.44 1.86; O 1.89 1.47 1.73; O -2.40 -1.68 -1.53; O -1.58 -1.47 2.52; In -1.57 0.50 2.99", "imaginary_wavenumber_cm⁻¹": 140, "over_the_lowest_site_eV": {"r²SCAN": 1.55, "HSE06": 1.62, "DD-PBE0": 1.63, "HISS": 1.7, "HSE06, relaxed": 1.6}, "prefactor_from_r²SCAN's_lowest_site_THz": {"100 °C": 60.0, "200 °C": 64.0, "300 °C": 68.0, "400 °C": 72.0}, "share_of_the_network's_resistance_in_r²SCAN": {"100 °C": "0%", "400 °C": "2%"}, "sets_the_barrier_in": ["DD-PBE0", "HISS", "HSE06, relaxed"]}, {"step": "the proton turns on its O", "top": "a saddle", "sites": ["In2Ga"], "H_moves_Å": 2.32, "film's_change": {"furthest_move": "O by 0.44 Å"}, "hydrogen": [{"nearest_O_Å": 0.969, "next_O_Å": 2.11, "between_those_O_Å": 3.04, "nearest_O's_metals": "Ga at 1.93 Å (4 O), In at 2.26 Å (6 O)", "Bader_charge_e": 0.54}], "atoms_within_3.5_Å_of_the_moving_H_xyz": "H 0.00 0.00 0.00; O -0.55 0.79 0.09; O 0.89 -1.88 0.37; Zn 1.52 -1.10 -1.26; In -1.17 -1.58 1.11; Ga 0.56 2.01 -0.93; O 2.10 1.02 -1.03; O 0.15 -0.50 2.61; In -2.66 1.16 -0.61; O 0.28 -1.13 -2.82; O -2.81 -0.22 1.25; O 2.25 1.08 1.83; O -0.65 2.04 -2.28; In 2.22 -1.03 2.01; Zn 0.57 1.44 2.82; O -1.82 -2.81 -0.56; O 0.49 3.35 0.31; O -2.68 -0.21 -2.18", "imaginary_wavenumber_cm⁻¹": 309, "over_the_lowest_site_eV": {"r²SCAN": 1.5, "HSE06": 1.62, "DD-PBE0": 1.63, "HISS": 1.74, "HSE06, relaxed": 1.62}, "prefactor_from_r²SCAN's_lowest_site_THz": {"100 °C": 160.0, "200 °C": 160.0, "300 °C": 160.0, "400 °C": 160.0}, "share_of_the_network's_resistance_in_r²SCAN": {"100 °C": "0%", "400 °C": "1%"}, "sets_the_barrier_in": ["HSE06"]}, {"step": "the proton moves to another O", "top": "a saddle", "sites": ["InGaZn2", "In2Zn2"], "H_moves_Å": 0.97, "film's_change": {"furthest_move": "O by 0.34 Å"}, "hydrogen": [{"nearest_O_Å": 1.189, "next_O_Å": 1.28, "between_those_O_Å": 2.45, "nearest_O's_metals": "Zn at 2.07 Å (4 O), Zn at 2.11 Å (5 O), In at 2.28 Å (6 O), In at 2.56 Å (6 O)", "Bader_charge_e": 0.6}], "atoms_within_3.5_Å_of_the_moving_H_xyz": "H 0.00 0.00 0.00; O -0.01 0.88 0.79; O -0.30 -0.92 -0.84; In -1.27 -1.27 1.33; Zn -0.41 0.46 -2.23; Zn 1.66 1.72 -0.20; O 0.78 -1.93 1.22; Ga 0.68 -2.50 -0.81; O -2.28 1.15 -1.37; In -1.61 2.40 0.21; Zn 1.10 0.94 2.55; O 1.61 1.19 -2.15; O 2.71 0.52 1.55; O -2.96 -1.57 0.10; O 0.22 3.30 -0.77; In 2.93 -1.48 0.91; O 2.49 -2.25 -0.96", "imaginary_wavenumber_cm⁻¹": 904, "over_the_lowest_site_eV": {"r²SCAN": 1.47, "HSE06": 1.53, "DD-PBE0": 1.53, "HISS": 1.59, "HSE06, relaxed": 1.52}, "prefactor_from_r²SCAN's_lowest_site_THz": {"100 °C": 280.0, "200 °C": 160.0, "300 °C": 110.0, "400 °C": 86.0}, "share_of_the_network's_resistance_in_r²SCAN": {"100 °C": "0%", "400 °C": "0%"}, "sets_the_barrier_in": ["r²SCAN"]}], "long-range_barrier_eV": {"r²SCAN": 1.47, "HSE06": 1.62, "DD-PBE0": 1.63, "HISS": 1.7, "HSE06, relaxed": 1.6}, "its_range_across_methods": {"eV": 0.23, "percent_of_their_mean": 14}, "that_barrier_plus_the_lowest_site's_formation_energy_eV": {"r²SCAN": 0.07, "HSE06": 0.34, "DD-PBE0": 0.7, "HISS": 0.73, "HSE06, relaxed": 0.35}, "level_(+1/−1)_between_the_lowest_forms,_with_H⁻_alone_at_−1,_from_the_conduction_edge_eV": {"r²SCAN": 1.2, "HSE06": 1.1, "DD-PBE0": 0.74, "HISS": 0.79, "HSE06, relaxed": 1.06}, "that_level_with_the_lower_of_H⁻_and_a_hydroxyl_beside_two_trapped_electrons_eV": {"r²SCAN": 1.17, "HSE06": 1.04, "DD-PBE0": 0.69, "HISS": 0.78, "HSE06, relaxed": 1.0}, "methods_agree_on_that_one's_sign": true, "note_on_it": "In r²SCAN it rests on a shallow trap, whose electrons the band may take in a larger cell.", "diffusivity": {"100 °C": {"log10_of_D_in_cm²/s": {"r²SCAN": -19.7, "HSE06": -21.5, "DD-PBE0": -21.7, "HISS": -23.0, "HSE06, relaxed": -21.4}, "range_in_decades": 3.3, "log10_of_D_at_the_edge": "the same", "proton's_over_deuteron's_in_r²SCAN": 2.7}, "200 °C": {"log10_of_D_in_cm²/s": {"r²SCAN": -15.7, "HSE06": -17.0, "DD-PBE0": -17.1, "HISS": -18.2, "HSE06, relaxed": -16.9}, "range_in_decades": 2.4, "log10_of_D_at_the_edge": "the same", "proton's_over_deuteron's_in_r²SCAN": 2.0}, "300 °C": {"log10_of_D_in_cm²/s": {"r²SCAN": -13.2, "HSE06": -14.0, "DD-PBE0": -14.1, "HISS": -15.1, "HSE06, relaxed": -14.0}, "range_in_decades": 1.9, "log10_of_D_at_the_edge": "the same", "proton's_over_deuteron's_in_r²SCAN": 1.7}, "400 °C": {"log10_of_D_in_cm²/s": {"r²SCAN": -11.3, "HSE06": -12.0, "DD-PBE0": -12.1, "HISS": -12.9, "HSE06, relaxed": -11.9}, "range_in_decades": 1.5, "log10_of_D_at_the_edge": "the same", "proton's_over_deuteron's_in_r²SCAN": 1.5}}, "Arrhenius_fit_of_D": {"activation_energy_eV": {"r²SCAN": 1.39, "HSE06": 1.58, "DD-PBE0": 1.59, "HISS": 1.69, "HSE06, relaxed": 1.57}, "log10_of_D0_in_cm²/s": {"r²SCAN": -1.0, "HSE06": -0.2, "DD-PBE0": -0.2, "HISS": -0.2, "HSE06, relaxed": -0.2}}, "notes": ["The defect was undone at 55 minima of charge +1, and the film gained under 0.05 eV at each."], "run_times": ["rough r²SCAN relaxations of a search, in our DFT code, 5 runs (168 atoms): 27 to 224 s each on 8 vCPUs (AMD EPYC, Intel Xeon).", "rough r²SCAN searches for saddles, from guesses or nudged elastic bands, with their descents, in our DFT code, 120 runs (169 atoms): 30 to 115 s each on one H200.", "rough r²SCAN relaxations of a search, in our DFT code, 56 runs (168 atoms): 8 to 26 s each on one H200.", "rough r²SCAN searches for saddles, from guesses or nudged elastic bands, with their descents, in our DFT code, 26 runs (169 atoms): 46 to 1,250 s each on 8 vCPUs (AMD EPYC, Intel Xeon).", "r²SCAN relaxation and single point, in our DFT code, 4 runs (169 atoms): 13 to 18 s each on one H200.", "single points in HSE06, DD-PBE0, HISS, with the search for lower states, in our DFT code, 15 runs (169 atoms): 38 to 73 s each on one H200.", "HSE06 relaxation and single point, in our DFT code, 4 runs (169 atoms): 23 to 29 s each on one H200.", "the whole cell's rough r²SCAN force constants, by finite differences, in our DFT code, 15 runs (169 atoms): 121 to 188 s each on one H200.", "r²SCAN saddle search and single point, in our DFT code, 11 runs (169 atoms): 13 to 19 s each on one H200.", "HSE06 saddle search and single point, in our DFT code, 11 runs (169 atoms): 29 to 73 s each on one H200.", "the molecule H₂ in each method, in our DFT code (2 atoms): 179 s on 8 vCPUs (AMD EPYC).", "r²SCAN saddle search and single point, in our DFT code, 3 runs (169 atoms): 248 to 1,482 s each on 8 vCPUs (AMD EPYC, Intel Xeon).", "single points in HSE06, DD-PBE0, HISS, with the search for lower states, in our DFT code, 3 runs (169 atoms): 52 to 59 s each on one H100.", "HSE06 saddle search and single point, in our DFT code, 3 runs (169 atoms): 31 to 34 s each on one H100.", "the whole cell's rough r²SCAN force constants, by finite differences, in our DFT code, 3 runs (169 atoms): 147 to 170 s each on one H100."]}